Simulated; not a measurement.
{"formula": "LaCu4P2", "space_group": "R-3m", "property": "electric field gradients and quadrupole couplings", "method": {"name": "r²SCAN", "program": "dft", "known_error": "In our tests on 74 crystals, 83 quadrupole couplings of various elements lay typically 10% from the measured ones, and within 25% four times in five, though small ones can be far off."}, "notes": ["The gradients are for atoms at rest. Vzz is the tensor's principal value of largest size. A coupling is the size of eQVzz/h, for the isotope's tabulated quadrupole moment Q (Stone, IAEA, INDC(NDS)-0833, 2021). A site's number counts its element's sites in the structure's order."], "caution": "Some of these results are doubtful; see the notes after them.", "values": {"sites": {"La": {"Vzz_1e21_V_per_m2": -2.52, "asymmetry": 0.0, "isotope": "139La", "quadrupole_coupling_size_MHz": 12.6, "highest_NQR_line_MHz": 2.69}, "Cu1": {"Vzz_1e21_V_per_m2": 1.77, "asymmetry": 0.0, "Vzz_axis": "along c (towards a neighbouring P)", "isotope": "63Cu", "quadrupole_coupling_size_MHz": 9.4, "highest_NQR_line_MHz": 4.7}, "Cu2": {"Vzz_1e21_V_per_m2": 2.08, "asymmetry": 0.0, "Vzz_axis": "along c", "isotope": "63Cu", "quadrupole_coupling_size_MHz": 11.0, "highest_NQR_line_MHz": 5.52}, "P": {"Vzz_1e21_V_per_m2": 0.08, "asymmetry": 0.0}}}, "structure": {"cell": {"a": 4.026, "c": 22.869}, "sites": [["La", "3a", 0, 0, 0], ["Cu", "6c", 0, 0, 0.1476], ["Cu", "6c", 0, 0, 0.436], ["P", "6c", 0, 0, 0.2487]], "relaxed_in": "r²SCAN", "starting_structure": "a calculated one from the Alexandria database"}, "ground_state": {"method": "r²SCAN", "program": "dft", "energy_above_hull_meV_per_atom": 25, "magnetic_order": "none"}, "notes_on_the_results": {"notes": ["By Löwdin's projections, Cu1's d orbitals hold 9.78 electrons, and dxy + dx²−y² − (dxz + dyz)/2 − dz² is +0.06, with z along the axis of Vzz; Cu2's d orbitals hold 9.74 electrons, and dxy + dx²−y² − (dxz + dyz)/2 − dz² is −0.04, with z along the axis of Vzz. These counts move charge from anions to cations, so they compare only between sites with like neighbours, and to about 0.03 electron. A positive imbalance makes Vzz more positive, but uneven p orbitals, which aren't counted, often outweigh it.", "At La and P, a coarser mesh of k-points may change the gradient by up to a quarter, or by 0.04 × 10²¹ V/m² where it is small.", "The remaining notes are on the crystal's structure and ground state.", "The crystal lies 25 meV per atom above another structure of this formula, one from the Materials Project in space group Pnnm."]}, "run_times": {"this_property": ["r²SCAN single point with electric field gradients (7 atoms, 4,000 k-points): 16 s on 16 vCPUs (AMD EPYC).", "r²SCAN single point with electric field gradients (7 atoms, 2,048 k-points): 18 s on 4 vCPUs (AMD EPYC).", "r²SCAN single point (7 atoms, 864 k-points): 15 s on 4 vCPUs (AMD EPYC).", "Together these used 6.5 vCPU-minutes."]}}